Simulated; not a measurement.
{"formula": "CaW2Al4", "space_group": "I4/mmm", "property": "plasma frequency and Fermi velocity", "method": {"name": "r²SCAN", "program": "The DFT code and BoltzTraP2 26.3.1", "known_error": "In our tests on 28 metals, its plasma frequencies missed the measured ones by 13% in the median and were mostly too high, most of all in the magnets Fe and FeSn, at 1.7 and 2.6 times the measured."}, "notes": ["BoltzTraP2 interpolated the bands from 196 irreducible k-points. The sums over the Fermi surface are at 300 K, without spin–orbit coupling. The plasma frequency is Drude's, unscreened. All electrons are taken to have one mean free path λ, which isn't calculated. Correlations that make electrons heavier are left out."], "values": {"plasma_frequency_eV": 4.09, "rms_fermi_velocity_1e5_m_per_s": 4.72, "resistivity_times_mean_free_path_1e-16_ohm_m2": 14.5, "lowest_plasma_frequency_eV": 3.53, "highest_plasma_frequency_eV": 4.35, "resistivity_times_mean_free_path_along_best_axis_1e-16_ohm_m2": 12.8, "resistivity_times_mean_free_path_along_worst_axis_1e-16_ohm_m2": 19.9}, "structure": {"cell": {"a": 6.739, "c": 5.324}, "sites": [["Ca", "2a", 0, 0, 0], ["W", "4d", 0, 0.5, 0.25], ["Al", "8h", 0.3041, 0.3041, 0]], "relaxed_in": "r²SCAN", "starting_structure": "a calculated one, made by putting other elements into a structure from the Materials Project or the Crystallography Open Database and relaxing it with the learned potential PET-OMat"}, "ground_state": {"method": "r²SCAN", "program": "dft", "energy_above_hull_meV_per_atom": 46, "magnetic_order": "none"}, "notes_on_the_results": {"notes": ["The plasma frequency is 4.35 eV in the ab plane and 3.53 along c, with a root mean square of 4.09. On their own k-mesh, these sums have 0.50 states per eV and atom at the Fermi level.", "The resistivity times λ is 12.8 × 10⁻¹⁶ Ω m² in the ab plane and 19.9 along c, with a harmonic mean of 14.5."]}, "run_times": {"this_property": ["r²SCAN single point with band energies, 2 runs (7 atoms, 360 k-points): 8 s (bands at 75 k-points) and 15 s (bands at 196 k-points) on 4 vCPUs (AMD EPYC).", "r²SCAN single point with band energies (7 atoms, 360 k-points, bands at 320 k-points): 9 s on 16 vCPUs (AMD EPYC).", "BoltzTraP2, band interpolation and Boltzmann transport, 2 runs (7 atoms, 4 bands): 4 s (75 irreducible k-points) and 4 s (196 irreducible k-points) on 4 vCPUs (AMD EPYC).", "Together these used 4.5 vCPU-minutes."]}}